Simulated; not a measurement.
{"material": "amorphous SiO₂/largely crystalline HfO₂ with an oxide layer of 75% Ta and 25% B", "family": "dipole layers between amorphous silica and largely crystalline hafnia", "design": {"dopant": "Ta", "codopant": "B", "share": 25}, "added_cations_1e14_per_cm2": {"B": 1.81, "Ta": 5.44}, "method": "Learned potentials made this structure. NEP89 quenched the two films, and PET-MAD relaxed them, and then, with every mass set to 25 u, melted the middle of the stack at 5000 K, held it at 3200 K for 4.5 ps, cooled it to 1400 K in 9 ps and then to 100 K, and relaxed it. r²SCAN at 500 eV (PAW, Γ point, dipole correction) then relaxed it for up to 12 steps, towards 0.12 eV/Å. Atoms tagged 0 stayed where the potentials put them, and those tagged 2 moved as one body. The undoped stacks' and crystalline oxides' values were calculated beforehand in the DFT code, with the same PAW files. A threshold shift is the vacuum step of a blank, which is the same stack with a layer of HfO₂, less this stack's.", "check_against_measurements": "This method missed its check: for six elements, differences between mean shifts were 0.32 V off, where 0.25 was allowed and predicting no change gives 0.44. That supports a large change's direction, and not its size. The other quantities are unchecked.", "limits": "There is no silicon channel, gate metal or fixed charge, and the layer was put at the interface by hand. The potentials have no explicit long-range electrostatics. PET-MAD's energies favour large dipoles more than r²SCAN's do, so it probably exaggerates differences between layers. The slab's free faces can set its gap. The melt's height is fixed by an assumed volume for each oxide, which the added thickness mostly repeats.", "note": "This is one small glass. Its step scatters from glass to glass by 0.6 to 1.2 V, depending on the layer, so only the mean of many is a prediction. A state's shares are as the DFT code divides it among the atoms, and another division would give other shares.", "zero_of_the_shifts": "The blank only adds HfO₂ to HfO₂, which should shift nothing, yet its vacuum step lies 0.26 ± 0.05 V from that of the stack with no layer, for an unknown cause. So the zero of these shifts is unsure by about that much, and those from the blank were mostly more negative than the measured ones. This layer's mean shift is negative from the blank and positive from the stack with no layer, so the calculation doesn't show which way it moves a threshold.", "threshold_shift_of_all_cells_V": {"mean": -0.189, "standard_error": 0.071, "cells": 127, "mean_from_the_stack_with_no_layer": 0.075}, "r2SCAN": {"vacuum_step_hafnia_less_silica_eV": -1.706, "slab_gap_eV": 4.2, "highest_filled_state_shares": {"O": 0.95, "Si": 0.0, "Hf": 0.03, "Ta": 0.01, "B": 0.0}, "lowest_empty_state_shares": {"O": 0.36, "Si": 0.0, "Hf": 0.07, "Ta": 0.57, "B": 0.0}, "threshold_shift_V": 0.01, "largest_force_left_eV_per_angstrom": 0.082, "dopants": {"B": {"effective_coordination_number": 2.95, "oxygen_bond_angstrom": 1.376, "share_of_its_oxygens_on_Si": 0.2, "share_of_its_oxygens_on_Hf": 0.6}, "Ta": {"effective_coordination_number": 4.91, "oxygen_bond_angstrom": 1.923, "share_of_its_oxygens_on_Si": 0.13, "share_of_its_oxygens_on_Hf": 0.61}}, "Si_O_Si_bridges": 45, "oxygens_on_one_Si": 6, "O_O_bonds": 0}, "structure_from_the_learned_potentials": {"cell_angstrom": [10.5, 10.5, 30.0], "elements": "O O O O O Si Si O O O O O O O Si O O Si O O O Si Si Si Si O O Si O O O Si O Si O O O O O O O Si O O O Si O Si O O Si Si O O Si O Si O O Si Si O O O Si O Si O O Si O Si O O O O Hf Hf O Hf Hf O O O O O O O O Hf O O Hf Hf O Hf O Hf Hf O O O Hf O Hf Hf O Hf O Hf O O O O Hf O Hf Hf O Hf O Hf O Hf O O O O O O O O O O O O O O O Hf Hf Hf O O Ta O O O Ta O O O O Ta O O O O B O Ta O O Ta B O Ta O O O", "tags": "00010000110000011110000101110100111110010010011010111110110100111001111021121221221111122221212221111121122211212212122211121112221211222121211211111111111111111111111111", "positions_angstrom": [[8.595, 2.858, 5.49], [7.49, 2.323, 7.8], [4.572, 2.184, 8.084], [5.421, 6.232, 11.501], [8.938, 7.068, 8.741], [7.246, 3.088, 6.391], [4.482, 1.883, 6.495], [7.182, 4.684, 6.673], [0.105, 8.223, 15.199], [4.882, 0.073, 9.566], [0.291, 10.341, 8.154], [3.583, 8.041, 6.038], [9.866, 8.601, 6.448], [5.073, 6.066, 6.602], [10.054, 2.414, 6.092], [7.455, 3.509, 11.973], [2.875, 6.138, 12.136], [4.93, 1.675, 9.591], [3.876, 2.16, 10.74], [5.875, 2.416, 5.811], [7.478, 7.368, 6.64], [3.532, 6.531, 6.642], [8.811, 2.454, 8.722], [5.64, 7.828, 11.379], [6.568, 6.095, 7.176], [8.764, 3.762, 9.631], [2.464, 10.194, 10.703], [4.21, 2.472, 12.315], [2.935, 6.519, 8.162], [3.611, 4.855, 10.001], [10.207, 0.818, 5.754], [3.209, 9.513, 6.625], [4.472, 4.059, 12.396], [9.199, 10.192, 12.005], [0.265, 0.004, 12.351], [3.113, 2.115, 13.427], [9.107, 1.182, 9.618], [2.65, 5.409, 5.828], [6.499, 6.269, 8.797], [6.425, 1.997, 10.167], [4.184, 0.282, 6.25], [2.167, 3.931, 6.369], [1.196, 5.804, 10.163], [8.343, 9.506, 8.267], [10.048, 2.59, 7.702], [7.714, 6.779, 9.787], [5.642, 1.718, 12.637], [9.527, 10.202, 9.164], [8.306, 5.833, 10.97], [0.786, 3.398, 5.666], [4.098, 5.317, 11.481], [1.616, 9.622, 11.982], [9.452, 9.438, 10.572], [4.308, 8.338, 10.586], [1.386, 6.549, 11.653], [2.064, 4.099, 8.004], [3.643, 9.569, 9.76], [2.414, 9.583, 13.382], [1.741, 9.798, 6.03], [8.631, 4.266, 11.146], [8.673, 8.107, 7.472], [3.147, 9.31, 8.228], [1.232, 8.135, 11.446], [5.917, 8.458, 12.84], [7.086, 8.961, 13.861], [3.262, 2.797, 5.964], [2.335, 5.307, 9.074], [7.01, 8.041, 10.526], [8.202, 1.003, 12.032], [6.949, 1.987, 11.717], [8.468, 9.203, 13.028], [0.245, 10.005, 6.564], [3.996, 2.685, 24.444], [4.84, 6.121, 20.693], [9.731, 6.106, 15.949], [1.554, 2.684, 24.504], [9.488, 0.81, 20.21], [2.703, 4.434, 24.079], [9.204, 7.933, 22.49], [1.314, 9.048, 18.835], [0.115, 6.183, 22.98], [9.244, 9.689, 24.44], [2.274, 7.507, 19.608], [4.64, 6.32, 17.492], [9.945, 8.147, 18.433], [5.166, 0.962, 18.839], [0.185, 0.557, 18.478], [9.244, 2.688, 24.442], [6.802, 2.686, 24.497], [2.702, 0.934, 24.078], [6.483, 0.936, 22.679], [10.333, 6.187, 20.892], [7.949, 4.435, 24.071], [3.656, 4.186, 20.424], [1.554, 9.682, 24.503], [0.117, 2.685, 22.974], [9.206, 0.942, 22.486], [3.088, 2.033, 15.413], [3.838, 1.027, 20.42], [5.171, 9.771, 20.908], [2.144, 8.911, 17.032], [5.628, 8.051, 19.098], [2.703, 7.932, 24.08], [5.204, 2.67, 20.829], [8.832, 7.917, 16.552], [5.365, 6.186, 22.97], [6.479, 4.436, 22.68], [7.95, 7.935, 24.072], [7.421, 9.358, 17.495], [6.35, 2.707, 18.847], [3.956, 0.936, 22.492], [1.587, 2.529, 16.82], [6.803, 6.186, 24.495], [3.996, 9.688, 24.449], [9.228, 7.854, 20.354], [3.954, 7.94, 22.493], [3.993, 8.023, 20.344], [7.952, 0.936, 24.069], [1.231, 0.935, 22.688], [0.118, 9.683, 22.973], [7.766, 1.282, 19.265], [9.169, 4.582, 20.327], [2.598, 2.51, 20.446], [5.365, 2.685, 22.971], [9.341, 2.709, 16.987], [3.868, 3.694, 16.169], [10.002, 2.706, 20.74], [1.229, 4.436, 22.693], [1.556, 6.183, 24.51], [3.999, 6.186, 24.446], [8.081, 9.582, 20.404], [6.804, 9.686, 24.498], [2.437, 4.843, 19.032], [0.98, 4.242, 14.536], [9.2, 4.442, 22.487], [3.952, 4.44, 22.49], [9.244, 6.185, 24.451], [7.269, 4.147, 19.889], [1.231, 7.93, 22.691], [6.487, 9.899, 19.271], [5.365, 9.687, 22.974], [6.215, 5.976, 18.841], [6.965, 0.963, 16.509], [6.481, 7.937, 22.681], [1.78, 9.061, 15.173], [1.827, 5.717, 16.487], [7.555, 7.986, 15.045], [1.65, 0.462, 15.544], [8.64, 4.596, 16.848], [6.459, 10.297, 14.536], [7.687, 6.383, 17.382], [6.946, 3.927, 17.315], [9.936, 3.807, 12.008], [0.116, 1.429, 16.671], [4.718, 0.964, 15.691], [4.86, 4.175, 18.78], [8.615, 4.113, 14.856], [0.457, 6.234, 12.96], [6.002, 0.585, 15.548], [2.432, 7.321, 14.677], [3.324, 5.036, 17.382], [7.803, 6.556, 20.089], [9.166, 10.298, 16.343], [0.9, 6.21, 14.887], [7.889, 10.45, 16.76], [0.112, 9.605, 20.758], [9.983, 3.384, 13.883], [9.647, 4.752, 18.413], [2.857, 9.924, 19.816], [10.154, 1.737, 14.63]]}, "structure_after_r2SCAN": {"cell_angstrom": [10.5, 10.5, 30.0], "elements": "O O O O O Si Si O O O O O O O Si O O Si O O O Si Si Si Si O O Si O O O Si O Si O O O O O O O Si O O O Si O Si O O Si Si O O Si O Si O O Si Si O O O Si O Si O O Si O Si O O O O Hf Hf O Hf Hf O O O O O O O O Hf O O Hf Hf O Hf O Hf Hf O O O Hf O Hf Hf O Hf O Hf O O O O Hf O Hf Hf O Hf O Hf O Hf O O O O O O O O O O O O O O O Hf Hf Hf O O Ta O O O Ta O O O O Ta O O O O B O Ta O O Ta B O Ta O O O", "tags": "00010000110000011110000101110100111110010010011010111110110100111001111021121221221111122221212221111121122211212212122211121112221211222121211211111111111111111111111111", "positions_angstrom": [[8.595, 2.858, 5.49], [7.49, 2.323, 7.8], [4.572, 2.184, 8.084], [5.434, 6.174, 11.467], [8.938, 7.068, 8.741], [7.246, 3.088, 6.391], [4.482, 1.883, 6.495], [7.182, 4.684, 6.673], [0.246, 8.07, 15.203], [4.907, 0.053, 9.563], [0.291, 10.341, 8.154], [3.583, 8.041, 6.038], [9.866, 8.601, 6.448], [5.073, 6.066, 6.602], [10.054, 2.414, 6.092], [7.466, 3.522, 11.952], [2.892, 6.174, 12.071], [4.958, 1.656, 9.576], [3.906, 2.141, 10.723], [5.875, 2.416, 5.811], [7.478, 7.368, 6.64], [3.532, 6.531, 6.642], [8.811, 2.454, 8.722], [5.644, 7.772, 11.346], [6.568, 6.095, 7.176], [8.726, 3.783, 9.593], [2.484, 10.16, 10.697], [4.217, 2.438, 12.298], [2.935, 6.519, 8.162], [3.604, 4.825, 9.988], [10.207, 0.818, 5.754], [3.209, 9.513, 6.625], [4.386, 4.037, 12.42], [9.228, 10.198, 12.002], [0.301, -0.01, 12.34], [3.115, 1.975, 13.366], [9.108, 1.184, 9.62], [2.65, 5.409, 5.828], [6.499, 6.269, 8.797], [6.451, 1.971, 10.172], [4.184, 0.282, 6.25], [2.167, 3.931, 6.369], [1.18, 5.794, 10.138], [8.343, 9.506, 8.267], [10.048, 2.59, 7.702], [7.722, 6.765, 9.783], [5.67, 1.735, 12.648], [9.527, 10.202, 9.164], [8.333, 5.835, 10.972], [0.786, 3.398, 5.666], [4.09, 5.29, 11.463], [1.632, 9.584, 11.966], [9.457, 9.445, 10.57], [4.325, 8.304, 10.554], [1.382, 6.529, 11.621], [2.064, 4.099, 8.004], [3.665, 9.552, 9.749], [2.475, 9.484, 13.34], [1.741, 9.798, 6.03], [8.649, 4.263, 11.117], [8.673, 8.107, 7.472], [3.147, 9.31, 8.228], [1.183, 8.112, 11.443], [5.918, 8.382, 12.814], [7.124, 8.831, 13.811], [3.262, 2.797, 5.964], [2.335, 5.307, 9.074], [7.019, 8.025, 10.517], [8.25, 1.035, 12.063], [6.973, 1.993, 11.719], [8.477, 9.189, 12.986], [0.245, 10.005, 6.564], [4.167, 2.268, 24.296], [4.99, 5.699, 20.537], [9.809, 5.924, 15.836], [1.725, 2.267, 24.357], [9.619, 0.405, 20.075], [2.875, 4.016, 23.931], [9.375, 7.516, 22.342], [1.474, 8.682, 18.716], [0.286, 5.766, 22.832], [9.416, 9.271, 24.292], [2.452, 7.11, 19.362], [4.726, 5.961, 17.448], [10.068, 7.838, 18.289], [5.296, 0.551, 18.716], [0.269, 0.252, 18.334], [9.415, 2.27, 24.295], [6.974, 2.268, 24.35], [2.874, 0.516, 23.93], [6.654, 0.519, 22.531], [10.498, 5.786, 20.748], [8.121, 4.018, 23.924], [3.788, 3.762, 20.284], [1.725, 9.264, 24.355], [0.288, 2.268, 22.826], [9.377, 0.524, 22.339], [3.068, 1.8, 15.333], [3.984, 0.615, 20.287], [5.312, 9.36, 20.775], [2.403, 8.73, 16.95], [5.801, 7.663, 18.98], [2.874, 7.515, 23.932], [5.368, 2.252, 20.676], [8.91, 7.735, 16.43], [5.536, 5.768, 22.822], [6.65, 4.019, 22.533], [8.121, 7.517, 23.924], [7.449, 9.125, 17.331], [6.488, 2.312, 18.68], [4.127, 0.519, 22.345], [1.577, 2.364, 16.733], [6.974, 5.769, 24.348], [4.167, 9.271, 24.302], [9.373, 7.427, 20.202], [4.126, 7.522, 22.345], [4.156, 7.604, 20.181], [8.124, 0.519, 23.922], [1.403, 0.517, 22.541], [0.29, 9.266, 22.826], [7.892, 0.872, 19.153], [9.328, 4.172, 20.182], [2.74, 2.092, 20.336], [5.537, 2.268, 22.823], [9.299, 2.469, 16.904], [3.897, 3.448, 16.011], [10.154, 2.298, 20.59], [1.401, 4.019, 22.545], [1.727, 5.766, 24.363], [4.17, 5.768, 24.299], [8.232, 9.156, 20.283], [6.975, 9.269, 24.35], [2.52, 4.453, 18.957], [1.011, 4.075, 14.446], [9.372, 4.024, 22.34], [4.123, 4.022, 22.342], [9.416, 5.767, 24.304], [7.443, 3.672, 19.773], [1.402, 7.512, 22.543], [6.628, 9.516, 19.177], [5.536, 9.269, 22.827], [6.363, 5.554, 18.686], [6.957, 0.808, 16.503], [6.652, 7.519, 22.533], [1.944, 8.848, 15.125], [1.931, 5.526, 16.42], [7.646, 7.787, 14.907], [1.619, 0.241, 15.51], [8.734, 4.409, 16.736], [6.487, 10.121, 14.558], [7.798, 6.182, 17.262], [7.013, 3.823, 17.288], [9.965, 3.737, 11.912], [0.13, 1.218, 16.586], [4.684, 0.722, 15.672], [4.928, 3.711, 18.611], [8.661, 3.938, 14.757], [0.482, 6.127, 12.919], [5.986, 0.4, 15.549], [2.535, 7.117, 14.572], [3.383, 4.718, 17.306], [7.96, 6.106, 19.961], [9.162, 10.136, 16.218], [0.991, 6.018, 14.828], [7.896, 10.264, 16.664], [0.272, 9.192, 20.601], [10.016, 3.218, 13.77], [9.775, 4.512, 18.272], [2.968, 9.509, 19.773], [10.203, 1.589, 14.546]]}, "run_times": ["melt and quench of 2 cells with the learned potential PET-MAD, 64 runs (170 atoms): 2,229 to 7,857 s each on 4 vCPUs (AMD EPYC, Intel Xeon).", "r²SCAN relaxation, 128 runs (170 atoms): 117 to 1,176 s each on 16 vCPUs (AMD EPYC, Intel Xeon).", "HSE06 single point, 4 runs (170 atoms): 427 to 1,407 s each on 16 vCPUs (AMD EPYC, Intel Xeon)."]}